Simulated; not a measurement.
{"formula": "C24H28F10N2O6", "space_group": "P-1", "property": "Bader charges", "method": {"name": "r²SCAN+rVV10, with Bader's analysis of the density", "program": "our DFT code", "known_error": "In our tests on over 100 crystals, our DFT code's and VASP's mean charges of an element differed by 0.01 e in the median, and by about 0.3 e at most, in perchlorates, where our DFT code's match a calculation with all the electrons."}, "notes": ["Sites are numbered by element in the order of the structure's list, and are given only where an element's atoms differ by 0.05 e or more.", "A Bader charge is not an oxidation state: in a salt it's usually smaller, and in an alloy it also counts how the atoms share the space.", "Our own script averages the atoms' charges, and gives any maximum of the density on a bond between two like atoms of a non-metal or metalloid to those atoms.", "The remaining notes are on the crystal's structure and ground state.", "In a crystal of molecules, the gap in r²SCAN+rVV10 was typically 35 to 45% narrower than by G₀W₀ in our tests."], "structure": {"cell": {"a": 9.126, "b": 9.45, "c": 9.221, "alpha": 102.86, "beta": 105.74, "gamma": 115.25}, "sites": [["C", "2i", 0.0041, 0.2166, 0.4764], ["C", "2i", 0.0008, 0.427, 0.6829], ["C", "2i", 0.0774, 0.738, 0.4313], ["C", "2i", 0.1087, 0.936, 0.1373], ["C", "2i", 0.1676, 0.3374, 0.4905], ["C", "2i", 0.1628, 0.5463, 0.6898], ["C", "2i", 0.1966, 0.2582, 0.9624], ["C", "2i", 0.2446, 0.504, 0.596], ["C", "2i", 0.2756, 0.9579, 0.121], ["C", "2i", 0.3537, 0.4181, 0.0998], ["C", "2i", 0.4719, 0.8554, 0.1682], ["C", "2i", 0.4848, 0.7144, 0.2084], ["H", "2i", 0.0114, 0.4162, 0.1352], ["H", "2i", 0.0923, 0.0421, 0.126], ["H", "2i", 0.1184, 0.937, 0.2585], ["H", "2i", 0.1623, 0.6253, 0.2007], ["H", "2i", 0.1811, 0.2733, 0.8453], ["H", "2i", 0.2198, 0.1525, 0.9566], ["H", "2i", 0.2627, 0.9457, -0.0039], ["H", "2i", 0.3491, 0.4172, 0.2173], ["H", "2i", 0.388, 0.0851, 0.2065], ["H", "2i", 0.3828, 0.2668, 0.7721], ["H", "2i", 0.4201, 0.0213, 0.7358], ["H", "2i", 0.467, 0.7139, 0.3217], ["H", "2i", 0.482, 0.8508, 0.0514], ["H", "2i", 0.4772, 0.4248, 0.1001], ["O", "2i", 0.0391, 0.2208, 0.9861], ["O", "2i", 0.3044, 0.8315, 0.1568], ["O", "2i", 0.3494, 0.5595, 0.0758], ["N", "2i", 0.0835, 0.5313, 0.2288], ["F", "2i", 0.0769, 0.9442, 0.6291], ["F", "2i", 0.2399, 0.8568, 0.4543], ["F", "2i", 0.2485, 0.295, 0.4032], ["F", "2i", 0.2409, 0.7097, 0.7892], ["F", "2i", 0.3979, 0.6243, 0.6061]], "relaxed_in": "r²SCAN+rVV10", "starting_structure": "a measured one from the Crystallography Open Database"}, "values": {"mean_charges_e": {"C": 0.56, "H": 0.09, "O": -1.13, "N": -1.23, "F": -0.68}, "charges_of_unlike_sites_e": {"C1": 0.61, "C2": 0.6, "C3": 0.57, "C4": 0.5, "C5": 0.64, "C6": 0.57, "C7": 0.52, "C8": 0.62, "C9": 0.52, "C10": 0.5, "C11": 0.51, "C12": 0.51, "H1": 0.47, "H2": 0.04, "H3": 0.04, "H4": 0.48, "H5": 0.02, "H6": 0.01, "H7": 0.02, "H8": 0.05, "H9": 0.04, "H10": 0.02, "H11": 0.04, "H12": 0.04, "H13": 0.02, "H14": 0.03}, "mean_basin_volumes_Å3": {"C": 7.6, "H": 6.0, "O": 13.1, "N": 16.6, "F": 15.8}}, "ground_state": {"method": "r²SCAN+rVV10", "program": "our DFT code", "energy_above_hull_meV_per_atom": 365, "magnetic_order": "none"}, "notes_on_the_results": {"notes": ["The basins leave out 3% of the cell, where the density is under 0.001 electrons per bohr³.", "The remaining notes are on the crystal's structure and ground state.", "Its volume ends 10% smaller and its cell's c ends 7% shorter than in the measured structure from which it began. The calculation leaves out thermal and zero-point expansion."]}, "run_times": {"this_property": ["Our DFT code, r²SCAN+rVV10 single point with Bader charges (70 atoms, 4×4×4 k-mesh): 54 s on 16 vCPUs (Intel Xeon)."]}}